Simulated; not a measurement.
{"formula": "CdSnAs2", "space_group": "I-42d", "property": "relaxed structure and ground state", "method": {"name": "LDA", "program": "dft", "in_general": "The crystal is relaxed with density functional theory in a plane-wave PAW code, using LDA, the local density approximation, with spin. DFT starts from a learned potential's guess (PET-MAD or PET-OMat) where that lies near the starting structure, and from the starting structure too where the guess goes far. A few collinear magnetic orders are tried wherever a moment survives, and the relaxation keeps the starting symmetry unless such an order lowers it. All this is at 0 K, for perfectly ordered crystals, without zero-point energy, spin–orbit coupling, a Hubbard U or long-range dispersion forces.", "caveats": ["Its PAW files were made for PBE, and in tests two programs' LDA formation energies typically differed by 0.01 eV per atom, and by 0.02 in oxides."]}, "structure": {"cell": {"a": 6.038, "c": 11.89}, "sites": [["Cd", "4a", 0, 0, 0], ["Sn", "4b", 0, 0, 0.5], ["As", "8d", 0.2497, 0.25, 0.125]], "relaxed_in": "LDA", "starting_structure": "a calculated one from the Materials Project", "before_relaxation": {"space_group": "I-42d", "cell": {"a": 6.146, "c": 12.042}, "sites": [["Cd", "4a", 0, 0, 0], ["Sn", "4b", 0, 0, 0.5], ["As", "8d", 0.2546, 0.25, 0.125]]}}, "values": {"volume_Å3_per_atom": 27.09, "density_g_per_cm3": 5.84, "formation_energy_eV_per_atom": -0.08, "band_gap_eV": 0.0, "magnetic_order": "none"}, "notes_on_the_results": {"notes": ["Relaxed CdSnAs₂: space group I-42d, 8 atoms in the primitive cell, 27.09 Å³ per atom, 5.84 g/cm³", "Neighbours: Cd has 4 As at 2.60 Å [CdAs₄ tetrahedron]. Sn has 4 As at 2.60 Å [SnAs₄ tetrahedron]. As has 2 Cd at 2.60 Å and 2 Sn at 2.60 Å.", "Formation energy: −0.080 eV per atom, from hcp Cd (space group P6_3/mmc), white Sn (space group I4_1/amd; LDA puts this form 18 meV per atom lower than grey Sn) and grey As (space group R-3m).", "Magnetism: no moments survive from a start with parallel spins.", "Band gap (LDA): none, or under 0.05 eV, as the valence and conduction bands touch or nearly do. They are at most 0.01 eV apart, and the search goes no further. The density of states at the Fermi level, averaged over about 0.1 eV, is under 0.02 per eV per atom."]}, "run_times": {"this_calculation": ["LDA single point, 5 runs (8 atoms): from 3 s (75 k-points, light settings) to 22 s (75 k-points, spin-polarised) on 4 vCPUs, summing to 44 s.", "LDA relaxation (8 atoms, 5×5×5 k-mesh, 4 steps): 19 s on 4 vCPUs (AMD EPYC).", "LDA single point with band energies, 4 runs (8 atoms, 5×5×5 k-mesh): from 10 s (bands at 24 k-points) to 18 s (bands at 70 k-points) on 4 vCPUs (AMD EPYC), summing to 50 s.", "LDA single point with band energies (8 atoms, 5×5×5 k-mesh, bands at 302 k-points): 14 s on 16 vCPUs (AMD EPYC).", "Together these used 11 vCPU-minutes."]}}